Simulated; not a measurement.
{"series": "Hf0.5Zr0.5O2 with 1 X on cation sites and 1 anion vacancy, in a cell of 32 formula units, as a (001) film at +2% strain", "what_changes": "the element X", "about": "These values are gathered from the members' own records, and the series may have further members that aren't given here. A pair of members is compared in the methods that have both. The methods disagree on it if two put it in opposite orders, each by more than any stated margin, and it's otherwise too close to tell if one is within that margin. Signs are counted likewise. A percentage is null where the mean size is within the margin. Agreement between methods doesn't show that they're right.", "quantities": [{"quantity": "the monoclinic (P2₁/c) phase's energy over that of the polar phase in the film's named orientation, in meV per formula unit", "methods_and_checks": ["DFT, from structures that the learned potential PET-MAD proposed. Each semilocal functional has its own relaxations, and any other method is a single point on those of r²SCAN+rVV10. A film is a bulk cell, strained from its own composition's stress-free polar phase. This phase takes its lowest orientation on that plane in r²SCAN+rVV10, while the polar one that it's set against isn't turned. The other methods mostly keep that orientation, which needn't be their lowest. The nearest checks against measurements follow, for r²SCAN+rVV10. The tetragonal phase's energy over the monoclinic's at 0 K, against the heats of that change in hot HfO2 and ZrO2: 28% too high on 2 values (mark 30%); the change is 98% off. This missed our marks. Whether the dopants with which one lab found a high remanent polarisation (Y, La, Sr, Ba, Nd, Sm and Er) favour polar over monoclinic HfO2, at 6.25%, more than those with a low one (Al, Ga, In, Mg, Co and Ni): 42 of 42 pairs go the right way. This met our marks. The order within either group wasn't tested. Which way HfO2's phases move with more Y, Sr, Ba, Mg or Ce, against experiment: 5 of 6 go the right way. This met our marks. The wrong one is Mg's."], "members": [{"member": "Sr", "r²SCAN+rVV10": -54.9, "r²SCAN": -71.2, "PBEsol": -71.1, "LDA": -60.1, "HSE06": -81.6}, {"member": "Mg", "r²SCAN+rVV10": -69.4, "r²SCAN": -85.1, "PBEsol": -85.1, "LDA": -74.6, "HSE06": -94.7}, {"member": "Ca", "r²SCAN+rVV10": -63.5, "r²SCAN": -79.7, "PBEsol": -79.6, "LDA": -68.9, "HSE06": -90.0}, {"member": "Ba", "r²SCAN+rVV10": -47.8, "r²SCAN": -63.8, "PBEsol": -64.2, "LDA": -53.3, "HSE06": -73.4}, {"member": "Be", "r²SCAN+rVV10": -71.2, "r²SCAN": -86.0, "PBEsol": -86.1, "LDA": -76.3, "HSE06": -93.4}, {"member": "Zn", "r²SCAN+rVV10": -69.3, "r²SCAN": -84.9, "PBEsol": -84.7, "LDA": -74.2, "HSE06": -94.4}], "agreement": {"margin": 2.0, "all methods": {"on_each_member's_sign": {"agree": 6, "disagree": 0}, "on_each_pair's_order": {"agree": 12, "disagree": 0, "too_close_to_tell": 3}}, "r²SCAN against r²SCAN+rVV10": {"on_each_member's_sign": {"agree": 6, "disagree": 0}, "on_each_pair's_order": {"agree": 12, "disagree": 0, "too_close_to_tell": 3}, "mean_difference": -15.8, "mean_absolute_difference_as_percent_of_the_mean_size": 25.2, "mean_absolute_difference_in_changes_between_members_as_percent_of_their_mean_size": 5.8}, "PBEsol against r²SCAN+rVV10": {"on_each_member's_sign": {"agree": 6, "disagree": 0}, "on_each_pair's_order": {"agree": 12, "disagree": 0, "too_close_to_tell": 3}, "mean_difference": -15.8, "mean_absolute_difference_as_percent_of_the_mean_size": 25.2, "mean_absolute_difference_in_changes_between_members_as_percent_of_their_mean_size": 6.2}, "LDA against r²SCAN+rVV10": {"on_each_member's_sign": {"agree": 6, "disagree": 0}, "on_each_pair's_order": {"agree": 12, "disagree": 0, "too_close_to_tell": 3}, "mean_difference": -5.22, "mean_absolute_difference_as_percent_of_the_mean_size": 8.3, "mean_absolute_difference_in_changes_between_members_as_percent_of_their_mean_size": 2.3}, "HSE06 against r²SCAN+rVV10": {"on_each_member's_sign": {"agree": 6, "disagree": 0}, "on_each_pair's_order": {"agree": 12, "disagree": 0, "too_close_to_tell": 3}, "mean_difference": -25.2, "mean_absolute_difference_as_percent_of_the_mean_size": 40.3, "mean_absolute_difference_in_changes_between_members_as_percent_of_their_mean_size": 16.2}}}, {"quantity": "the tetragonal (P4₂/nmc) phase's energy over that of the polar phase in the film's named orientation, in meV per formula unit", "methods_and_checks": ["DFT, from structures that the learned potential PET-MAD proposed. Each semilocal functional has its own relaxations, and any other method is a single point on those of r²SCAN+rVV10. A film is a bulk cell, strained from its own composition's stress-free polar phase. This phase takes its lowest orientation on that plane in r²SCAN+rVV10, while the polar one that it's set against isn't turned. The other methods mostly keep that orientation, which needn't be their lowest. The nearest checks against measurements follow, for r²SCAN+rVV10. The tetragonal phase's energy over the monoclinic's at 0 K, against the heats of that change in hot HfO2 and ZrO2: 28% too high on 2 values (mark 30%); the change is 98% off. This missed our marks. Whether the dopants with which one lab found a high remanent polarisation (Y, La, Sr, Ba, Nd, Sm and Er) favour polar over monoclinic HfO2, at 6.25%, more than those with a low one (Al, Ga, In, Mg, Co and Ni): 42 of 42 pairs go the right way. This met our marks. The order within either group wasn't tested. Which way HfO2's phases move with more Y, Sr, Ba, Mg or Ce, against experiment: 5 of 6 go the right way. This met our marks. The wrong one is Mg's."], "members": [{"member": "Sr", "note": "No value, as the tetragonal phase relaxed to a structure nearer to the monoclinic phase."}, {"member": "Mg", "note": "No value, as the tetragonal phase relaxed to a structure nearer to the monoclinic phase."}, {"member": "Ca", "note": "No value, as the tetragonal phase relaxed to a structure nearer to the monoclinic phase."}, {"member": "Ba", "note": "Its own record lists a doubt. The cell that is listed as tetragonal is so only on average. It has distorted with the cell's own period, and only 29% of the Hf and Zr that could have eight bonds keep them. An undistorted tetragonal phase would lie higher.", "r²SCAN+rVV10": 57.8, "r²SCAN": 51.3, "PBEsol": 50.1, "LDA": 55.6, "HSE06": 47.4}, {"member": "Be", "note": "Its own record lists a doubt. The cell that is listed as tetragonal is so only on average. It has distorted with the cell's own period, and only 29% of the Hf and Zr that could have eight bonds keep them. An undistorted tetragonal phase would lie higher.", "r²SCAN+rVV10": 18.2, "r²SCAN": -21.4, "PBEsol": -26.5, "LDA": 17.5, "HSE06": 16.4}, {"member": "Zn", "note": "Its own record lists a doubt. The cell that is listed as tetragonal is so only on average. It has distorted with the cell's own period, and only 52% of the Hf and Zr that could have eight bonds keep them. An undistorted tetragonal phase would lie higher.", "r²SCAN+rVV10": 36.7, "r²SCAN": 24.9, "PBEsol": 26.4, "LDA": 35.8, "HSE06": 35.1}], "agreement": {"margin": 2.0, "all methods": {"on_each_member's_sign": {"agree": 2, "disagree": 1}, "on_each_pair's_order": {"agree": 3, "disagree": 0}}, "r²SCAN against r²SCAN+rVV10": {"on_each_member's_sign": {"agree": 2, "disagree": 1}, "on_each_pair's_order": {"agree": 3, "disagree": 0}, "mean_difference": -19.3, "mean_absolute_difference_as_percent_of_the_mean_size": 51.4, "mean_absolute_difference_in_changes_between_members_as_percent_of_their_mean_size": 83.6}, "PBEsol against r²SCAN+rVV10": {"on_each_member's_sign": {"agree": 2, "disagree": 1}, "on_each_pair's_order": {"agree": 3, "disagree": 0}, "mean_difference": -20.9, "mean_absolute_difference_as_percent_of_the_mean_size": 55.6, "mean_absolute_difference_in_changes_between_members_as_percent_of_their_mean_size": 93.4}, "LDA against r²SCAN+rVV10": {"on_each_member's_sign": {"agree": 3, "disagree": 0}, "on_each_pair's_order": {"agree": 3, "disagree": 0}, "mean_difference": -1.27, "mean_absolute_difference_as_percent_of_the_mean_size": 3.4, "mean_absolute_difference_in_changes_between_members_as_percent_of_their_mean_size": 3.8}, "HSE06 against r²SCAN+rVV10": {"on_each_member's_sign": {"agree": 3, "disagree": 0}, "on_each_pair's_order": {"agree": 3, "disagree": 0}, "mean_difference": -4.6, "mean_absolute_difference_as_percent_of_the_mean_size": 12.2, "mean_absolute_difference_in_changes_between_members_as_percent_of_their_mean_size": 22.2}}}, {"quantity": "the best-oriented polar phase's energy over that of the polar phase in the film's named orientation, in meV per formula unit", "methods_and_checks": ["DFT, from structures that the learned potential PET-MAD proposed. Each semilocal functional has its own relaxations, and any other method is a single point on those of r²SCAN+rVV10. A film is a bulk cell, strained from its own composition's stress-free polar phase. This phase takes its lowest orientation on that plane in r²SCAN+rVV10, while the polar one that it's set against isn't turned. The other methods mostly keep that orientation, which needn't be their lowest. The nearest checks against measurements follow, for r²SCAN+rVV10. The tetragonal phase's energy over the monoclinic's at 0 K, against the heats of that change in hot HfO2 and ZrO2: 28% too high on 2 values (mark 30%); the change is 98% off. This missed our marks. Whether the dopants with which one lab found a high remanent polarisation (Y, La, Sr, Ba, Nd, Sm and Er) favour polar over monoclinic HfO2, at 6.25%, more than those with a low one (Al, Ga, In, Mg, Co and Ni): 42 of 42 pairs go the right way. This met our marks. The order within either group wasn't tested. Which way HfO2's phases move with more Y, Sr, Ba, Mg or Ce, against experiment: 5 of 6 go the right way. This met our marks. The wrong one is Mg's."], "members": [{"member": "Sr", "r²SCAN+rVV10": -15.3, "r²SCAN": -15.0, "PBEsol": -14.1, "LDA": -14.1, "HSE06": -14.0}, {"member": "Mg", "r²SCAN+rVV10": -14.5, "r²SCAN": -14.3, "PBEsol": -13.4, "LDA": -13.3, "HSE06": -13.0}, {"member": "Ca", "r²SCAN+rVV10": -15.2, "r²SCAN": -15.0, "PBEsol": -14.1, "LDA": -14.0, "HSE06": -14.1}, {"member": "Ba", "r²SCAN+rVV10": -16.1, "r²SCAN": -15.5, "PBEsol": -14.7, "LDA": -14.9, "HSE06": -14.0}, {"member": "Be", "r²SCAN+rVV10": -16.0, "r²SCAN": -15.9, "PBEsol": -14.8, "LDA": -14.6, "HSE06": -14.8}, {"member": "Zn", "r²SCAN+rVV10": -14.7, "r²SCAN": -14.4, "PBEsol": -13.5, "LDA": -13.5, "HSE06": -13.3}], "agreement": {"margin": 2.0, "all methods": {"on_each_member's_sign": {"agree": 6, "disagree": 0}, "on_each_pair's_order": {"agree": 0, "disagree": 0, "too_close_to_tell": 15}}, "r²SCAN against r²SCAN+rVV10": {"on_each_member's_sign": {"agree": 6, "disagree": 0}, "on_each_pair's_order": {"agree": 0, "disagree": 0, "too_close_to_tell": 15}, "mean_difference": 0.283, "mean_absolute_difference_as_percent_of_the_mean_size": 1.9, "mean_absolute_difference_in_changes_between_members_as_percent_of_their_mean_size": null}, "PBEsol against r²SCAN+rVV10": {"on_each_member's_sign": {"agree": 6, "disagree": 0}, "on_each_pair's_order": {"agree": 0, "disagree": 0, "too_close_to_tell": 15}, "mean_difference": 1.2, "mean_absolute_difference_as_percent_of_the_mean_size": 7.8, "mean_absolute_difference_in_changes_between_members_as_percent_of_their_mean_size": null}, "LDA against r²SCAN+rVV10": {"on_each_member's_sign": {"agree": 6, "disagree": 0}, "on_each_pair's_order": {"agree": 0, "disagree": 0, "too_close_to_tell": 15}, "mean_difference": 1.23, "mean_absolute_difference_as_percent_of_the_mean_size": 8.1, "mean_absolute_difference_in_changes_between_members_as_percent_of_their_mean_size": null}, "HSE06 against r²SCAN+rVV10": {"on_each_member's_sign": {"agree": 6, "disagree": 0}, "on_each_pair's_order": {"agree": 0, "disagree": 0, "too_close_to_tell": 15}, "mean_difference": 1.43, "mean_absolute_difference_as_percent_of_the_mean_size": 9.4, "mean_absolute_difference_in_changes_between_members_as_percent_of_their_mean_size": null}}}, {"quantity": "the polar phase's gap, in eV", "methods_and_checks": ["DFT, from structures that the learned potential PET-MAD proposed. Each semilocal functional has its own relaxations, and any other method is a single point on those of r²SCAN+rVV10. A film is a bulk cell, strained from its own composition's stress-free polar phase. The gap counts a defect's level. The nearest checks against measurements follow. The HSE06 gap, against a film of Hf0.5Zr0.5O2: 6% too high on 1 value (mark 10%). This met our marks."], "members": [{"member": "Sr", "r²SCAN+rVV10": 3.91, "r²SCAN": 4.0, "PBEsol": 3.5, "LDA": 3.43, "HSE06": 5.03}, {"member": "Mg", "r²SCAN+rVV10": 4.05, "r²SCAN": 4.14, "PBEsol": 3.65, "LDA": 3.6, "HSE06": 5.21}, {"member": "Ca", "r²SCAN+rVV10": 3.91, "r²SCAN": 3.99, "PBEsol": 3.52, "LDA": 3.47, "HSE06": 5.05}, {"member": "Ba", "r²SCAN+rVV10": 4.11, "r²SCAN": 4.16, "PBEsol": 3.62, "LDA": 3.58, "HSE06": 5.19}, {"member": "Be", "r²SCAN+rVV10": 4.17, "r²SCAN": 4.25, "PBEsol": 3.78, "LDA": 3.72, "HSE06": 5.35}, {"member": "Zn", "r²SCAN+rVV10": 3.87, "r²SCAN": 3.96, "PBEsol": 3.5, "LDA": 3.44, "HSE06": 5.08}], "agreement": {"margin": 0.03, "all methods": {"on_each_member's_sign": {"agree": 6, "disagree": 0}, "on_each_pair's_order": {"agree": 11, "disagree": 1, "too_close_to_tell": 3}}, "r²SCAN against r²SCAN+rVV10": {"on_each_member's_sign": {"agree": 6, "disagree": 0}, "on_each_pair's_order": {"agree": 12, "disagree": 0, "too_close_to_tell": 3}, "mean_difference": 0.08, "mean_absolute_difference_as_percent_of_the_mean_size": 2.0, "mean_absolute_difference_in_changes_between_members_as_percent_of_their_mean_size": 10.7}, "PBEsol against r²SCAN+rVV10": {"on_each_member's_sign": {"agree": 6, "disagree": 0}, "on_each_pair's_order": {"agree": 11, "disagree": 0, "too_close_to_tell": 4}, "mean_difference": -0.408, "mean_absolute_difference_as_percent_of_the_mean_size": 10.2, "mean_absolute_difference_in_changes_between_members_as_percent_of_their_mean_size": 29.9}, "LDA against r²SCAN+rVV10": {"on_each_member's_sign": {"agree": 6, "disagree": 0}, "on_each_pair's_order": {"agree": 11, "disagree": 0, "too_close_to_tell": 4}, "mean_difference": -0.463, "mean_absolute_difference_as_percent_of_the_mean_size": 11.6, "mean_absolute_difference_in_changes_between_members_as_percent_of_their_mean_size": 27.7}, "HSE06 against r²SCAN+rVV10": {"on_each_member's_sign": {"agree": 6, "disagree": 0}, "on_each_pair's_order": {"agree": 11, "disagree": 1, "too_close_to_tell": 3}, "mean_difference": 1.15, "mean_absolute_difference_as_percent_of_the_mean_size": 28.7, "mean_absolute_difference_in_changes_between_members_as_percent_of_their_mean_size": 37.9}}}, {"quantity": "the barrier to uniform reversal by the tetragonal structure, in meV per formula unit", "methods_and_checks": ["DFT, from structures that the learned potential PET-MAD proposed. Each semilocal functional has its own relaxations, and any other method is a single point on those of r²SCAN+rVV10. A film is a bulk cell, strained from its own composition's stress-free polar phase. A barrier is its top over the starting state, so it leaves out the larger climb from any lower structure on the way. Barriers have no measured values. The nearest checks against measurements follow, for r²SCAN+rVV10. The steepest slope of a uniform reversal's energy against its polarisation, on the route where it's least, against the coercive fields along c of (111) HfO2 films with Ce, Y or Zr: 7.7 times as large on 5 values (mark 50%). This missed our marks. Films switch by nuclei and moving walls."], "members": [{"member": "Sr", "note": "Its own record lists a doubt. In r²SCAN the band by the tetragonal structure settled on another way than in r²SCAN+rVV10, so its top (47.6 meV per formula unit) isn't counted as this route's barrier. In PBEsol the band by the tetragonal structure falls into another phase, and has its top between two forms of that, so its top (47.7 meV per formula unit) isn't counted as this route's barrier. In r²SCAN+rVV10 the band by the tetragonal structure turns sharply at its highest image, which thus wasn't climbing when the band ended. So that barrier is only that image's height, and may be no saddle's.", "r²SCAN+rVV10": 52.5, "LDA": 53.0, "HSE06": 51.0}, {"member": "Mg", "note": "Its own record lists a doubt. In r²SCAN the band by the tetragonal structure doubles back, so its top (45.7 meV per formula unit) isn't counted as this route's barrier. In PBEsol the band by the tetragonal structure settled on another way than in r²SCAN+rVV10, so its top (48.7 meV per formula unit) isn't counted as this route's barrier. In LDA the band by the tetragonal structure falls into another phase, and has its top between two forms of that, so its top (48.9 meV per formula unit) isn't counted as this route's barrier.", "r²SCAN+rVV10": 49.3, "HSE06": 50.6}, {"member": "Ca", "note": "Its own record lists a doubt. In r²SCAN the band by the tetragonal structure settled on another way than in r²SCAN+rVV10, so its top (44.2 meV per formula unit) isn't counted as this route's barrier. In PBEsol the band by the tetragonal structure settled on another way than in r²SCAN+rVV10, so its top (46.7 meV per formula unit) isn't counted as this route's barrier. In LDA the band by the tetragonal structure settled on another way than in r²SCAN+rVV10, so its top (48.2 meV per formula unit) isn't counted as this route's barrier.", "r²SCAN+rVV10": 48.5, "HSE06": 49.6}, {"member": "Ba", "note": "Its own record lists a doubt. In r²SCAN, the reversed state of the route by the tetragonal structure relaxed to a structure nearer to the monoclinic phase.", "r²SCAN+rVV10": 51.4, "PBEsol": 46.0, "LDA": 54.2, "HSE06": 40.9}, {"member": "Be", "note": "No value, as the reversed state relaxed to a structure nearer to the monoclinic phase."}, {"member": "Zn", "note": "Its own record lists a doubt. In r²SCAN the band by the tetragonal structure doubles back, so its top (38.7 meV per formula unit) isn't counted as this route's barrier. In PBEsol the band by the tetragonal structure falls into another phase, and has its top between two forms of that, so its top (41.1 meV per formula unit) isn't counted as this route's barrier. In LDA the band by the tetragonal structure falls into another phase, and has its top between two forms of that, so its top (44.4 meV per formula unit) isn't counted as this route's barrier. In r²SCAN+rVV10 the band by the tetragonal structure turns sharply at its highest image, which thus wasn't climbing when the band ended. So that barrier is only that image's height, and may be no saddle's.", "r²SCAN+rVV10": 44.8, "HSE06": 45.5}], "agreement": {"margin": 2.0, "all methods": {"on_each_member's_sign": {"agree": 5, "disagree": 0}, "on_each_pair's_order": {"agree": 3, "disagree": 3, "too_close_to_tell": 4}}, "HSE06 against r²SCAN+rVV10": {"on_each_member's_sign": {"agree": 5, "disagree": 0}, "on_each_pair's_order": {"agree": 3, "disagree": 3, "too_close_to_tell": 4}, "mean_difference": -1.78, "mean_absolute_difference_as_percent_of_the_mean_size": 6.1, "mean_absolute_difference_in_changes_between_members_as_percent_of_their_mean_size": 143.2}, "LDA against r²SCAN+rVV10": {"on_each_member's_sign": {"agree": 2, "disagree": 0}, "on_each_pair's_order": {"agree": 0, "disagree": 0, "too_close_to_tell": 1}, "mean_difference": 1.65, "mean_absolute_difference_as_percent_of_the_mean_size": 3.2, "mean_absolute_difference_in_changes_between_members_as_percent_of_their_mean_size": null}}}, {"quantity": "the barrier to uniform reversal across the cation planes, in meV per formula unit", "methods_and_checks": ["DFT, from structures that the learned potential PET-MAD proposed. Each semilocal functional has its own relaxations, and any other method is a single point on those of r²SCAN+rVV10. A film is a bulk cell, strained from its own composition's stress-free polar phase. A barrier is its top over the starting state, so it leaves out the larger climb from any lower structure on the way. Barriers have no measured values. The nearest checks against measurements follow, for r²SCAN+rVV10. The steepest slope of a uniform reversal's energy against its polarisation, on the route where it's least, against the coercive fields along c of (111) HfO2 films with Ce, Y or Zr: 7.7 times as large on 5 values (mark 50%). This missed our marks. Films switch by nuclei and moving walls."], "members": [{"member": "Sr", "r²SCAN+rVV10": 150.8, "r²SCAN": 168.7, "PBEsol": 152.1, "LDA": 141.4, "HSE06": 186.4}, {"member": "Mg", "r²SCAN+rVV10": 150.1, "r²SCAN": 167.5, "PBEsol": 150.8, "LDA": 140.1, "HSE06": 184.9}, {"member": "Ca", "r²SCAN+rVV10": 153.5, "r²SCAN": 171.2, "PBEsol": 154.5, "LDA": 143.9, "HSE06": 189.4}, {"member": "Ba", "r²SCAN+rVV10": 150.2, "r²SCAN": 168.4, "PBEsol": 151.1, "LDA": 140.2, "HSE06": 186.0}, {"member": "Be", "r²SCAN+rVV10": 148.5, "r²SCAN": 165.3, "PBEsol": 148.6, "LDA": 138.1, "HSE06": 182.9}, {"member": "Zn", "r²SCAN+rVV10": 149.2, "r²SCAN": 167.4, "PBEsol": 150.2, "LDA": 139.0, "HSE06": 185.0}], "agreement": {"margin": 2.0, "all methods": {"on_each_member's_sign": {"agree": 6, "disagree": 0}, "on_each_pair's_order": {"agree": 6, "disagree": 0, "too_close_to_tell": 9}}, "r²SCAN against r²SCAN+rVV10": {"on_each_member's_sign": {"agree": 6, "disagree": 0}, "on_each_pair's_order": {"agree": 6, "disagree": 0, "too_close_to_tell": 9}, "mean_difference": 17.7, "mean_absolute_difference_as_percent_of_the_mean_size": 11.8, "mean_absolute_difference_in_changes_between_members_as_percent_of_their_mean_size": null}, "PBEsol against r²SCAN+rVV10": {"on_each_member's_sign": {"agree": 6, "disagree": 0}, "on_each_pair's_order": {"agree": 6, "disagree": 0, "too_close_to_tell": 9}, "mean_difference": 0.833, "mean_absolute_difference_as_percent_of_the_mean_size": 0.6, "mean_absolute_difference_in_changes_between_members_as_percent_of_their_mean_size": null}, "LDA against r²SCAN+rVV10": {"on_each_member's_sign": {"agree": 6, "disagree": 0}, "on_each_pair's_order": {"agree": 6, "disagree": 0, "too_close_to_tell": 9}, "mean_difference": -9.93, "mean_absolute_difference_as_percent_of_the_mean_size": 6.6, "mean_absolute_difference_in_changes_between_members_as_percent_of_their_mean_size": null}, "HSE06 against r²SCAN+rVV10": {"on_each_member's_sign": {"agree": 6, "disagree": 0}, "on_each_pair's_order": {"agree": 6, "disagree": 0, "too_close_to_tell": 9}, "mean_difference": 35.4, "mean_absolute_difference_as_percent_of_the_mean_size": 23.5, "mean_absolute_difference_in_changes_between_members_as_percent_of_their_mean_size": null}}}, {"quantity": "the barrier on the lowest free path found, in meV per formula unit", "methods_and_checks": ["DFT, from structures that the learned potential PET-MAD proposed. Each semilocal functional has its own relaxations, and any other method is a single point on those of r²SCAN+rVV10. A film is a bulk cell, strained from its own composition's stress-free polar phase. A barrier is its top over the starting state, so it leaves out the larger climb from any lower structure on the way. On a free path the rows of atoms needn't reverse in step, so its barrier depends on the cell's size. The main method is r²SCAN+rVV10. The other methods have only the saddle that is highest in the main one. Barriers have no measured values. The nearest checks against measurements follow, for r²SCAN+rVV10. The steepest slope of a uniform reversal's energy against its polarisation, on the route where it's least, against the coercive fields along c of (111) HfO2 films with Ce, Y or Zr: 7.7 times as large on 5 values (mark 50%). This missed our marks. Films switch by nuclei and moving walls."], "members": [{"member": "Sr", "note": "Its rows are in step at its top. Its own record lists a doubt. In PET-MAD the free path passes through a structure 53 meV per formula unit below both polar states. The barrier that is given counts from the start, and the climb out of that structure is larger. On the free path HSE06 has only a point at the r²SCAN+rVV10 top, and is much lower there. Its own top may lie elsewhere on that path and be higher.", "r²SCAN+rVV10": 18.2, "r²SCAN": 12.1, "PBEsol": 15.6, "LDA": 23.8, "HSE06": 9.3}, {"member": "Mg", "note": "Its rows are in step at its top. Its own record lists a doubt. In PET-MAD the free path passes through a structure 73 meV per formula unit below both polar states. The barrier that is given counts from the start, and the climb out of that structure is larger. The structure found as the free path's top lies no higher than an end of its path in HSE06 (10.3 meV per formula unit), so it's no top there, and isn't given as a barrier.", "r²SCAN+rVV10": 16.6, "r²SCAN": 11.7, "PBEsol": 15.3, "LDA": 22.8}, {"member": "Ca", "note": "Its rows are in step at its top. Its own record lists a doubt. In PET-MAD the free path passes through a structure 62 meV per formula unit below both polar states. The barrier that is given counts from the start, and the climb out of that structure is larger. On the free path HSE06 has only a point at the r²SCAN+rVV10 top, and is much lower there. Its own top may lie elsewhere on that path and be higher.", "r²SCAN+rVV10": 15.7, "r²SCAN": 10.1, "PBEsol": 14.0, "LDA": 22.1, "HSE06": 7.8}, {"member": "Ba", "note": "Its rows are in step at its top. Its own record lists a doubt. In PET-MAD the free path passes through a structure 45 meV per formula unit below both polar states. The barrier that is given counts from the start, and the climb out of that structure is larger. The structure found as the free path's top lies no higher than an end of its path in HSE06 (12.6 meV per formula unit), so it's no top there, and isn't given as a barrier.", "r²SCAN+rVV10": 21.1, "r²SCAN": 15.4, "PBEsol": 17.8, "LDA": 25.5}, {"member": "Be", "note": "Not every route had a reversed state to search towards. Its own record lists a doubt. In PET-MAD the free path passes through a structure 70 meV per formula unit below both polar states. The barrier that is given counts from the start, and the climb out of that structure is larger. On the free path HSE06 has only a point at the r²SCAN+rVV10 top, and is much lower there. Its own top may lie elsewhere on that path and be higher.", "r²SCAN+rVV10": 15.2, "r²SCAN": 9.4, "PBEsol": 13.8, "LDA": 21.7, "HSE06": 8.9}, {"member": "Zn", "note": "Its rows are in step at its top. Its own record lists a doubt. In PET-MAD the free path passes through a structure 72 meV per formula unit below both polar states. The barrier that is given counts from the start, and the climb out of that structure is larger. On the free path HSE06 has only a point at the r²SCAN+rVV10 top, and is much lower there. Its own top may lie elsewhere on that path and be higher.", "r²SCAN+rVV10": 16.8, "r²SCAN": 11.7, "PBEsol": 15.4, "LDA": 22.7, "HSE06": 9.8}], "agreement": {"margin": 2.0, "all methods": {"on_each_member's_sign": {"agree": 6, "disagree": 0}, "on_each_pair's_order": {"agree": 4, "disagree": 0, "too_close_to_tell": 11}}, "r²SCAN against r²SCAN+rVV10": {"on_each_member's_sign": {"agree": 6, "disagree": 0}, "on_each_pair's_order": {"agree": 6, "disagree": 0, "too_close_to_tell": 9}, "mean_difference": -5.53, "mean_absolute_difference_as_percent_of_the_mean_size": 32.0, "mean_absolute_difference_in_changes_between_members_as_percent_of_their_mean_size": 22.0}, "PBEsol against r²SCAN+rVV10": {"on_each_member's_sign": {"agree": 6, "disagree": 0}, "on_each_pair's_order": {"agree": 5, "disagree": 0, "too_close_to_tell": 10}, "mean_difference": -1.95, "mean_absolute_difference_as_percent_of_the_mean_size": 11.3, "mean_absolute_difference_in_changes_between_members_as_percent_of_their_mean_size": 37.4}, "LDA against r²SCAN+rVV10": {"on_each_member's_sign": {"agree": 6, "disagree": 0}, "on_each_pair's_order": {"agree": 5, "disagree": 0, "too_close_to_tell": 10}, "mean_difference": 5.83, "mean_absolute_difference_as_percent_of_the_mean_size": 33.8, "mean_absolute_difference_in_changes_between_members_as_percent_of_their_mean_size": 35.5}, "HSE06 against r²SCAN+rVV10": {"on_each_member's_sign": {"agree": 4, "disagree": 0}, "on_each_pair's_order": {"agree": 0, "disagree": 0, "too_close_to_tell": 6}, "mean_difference": -7.52, "mean_absolute_difference_as_percent_of_the_mean_size": 45.7, "mean_absolute_difference_in_changes_between_members_as_percent_of_their_mean_size": null}}}, {"quantity": "the polarisation that reverses by the tetragonal structure, in μC/cm²", "methods_and_checks": ["DFT, from structures that the learned potential PET-MAD proposed. Each semilocal functional has its own relaxations, and any other method is a single point on those of r²SCAN+rVV10. A film is a bulk cell, strained from its own composition's stress-free polar phase. The nearest checks against measurements follow, for r²SCAN+rVV10. The polarisation by the tetragonal route, against spontaneous ones inferred from Y-doped HfO2 films: 12% off on 3 values (mark 20%). This met our marks. That polarisation, against √3 times the remanent one of (111) HfO2 films with Ce, Y or Zr: 2.1 times as large on 5 values (mark 20%); the changes are 46% off; 2 of 2 go the right way. This missed our marks. A remanent value counts only the part of a film that is polar and switches."], "members": [{"member": "Sr", "r²SCAN+rVV10": 41.4, "r²SCAN": 38.5, "PBEsol": 42.3, "LDA": 45.7}, {"member": "Mg", "r²SCAN+rVV10": 42.5, "r²SCAN": 39.8, "PBEsol": 43.4, "LDA": 46.6}, {"member": "Ca", "r²SCAN+rVV10": 41.9, "r²SCAN": 39.4, "PBEsol": 42.9, "LDA": 46.1}, {"member": "Ba", "note": "Its own record lists a doubt. In r²SCAN, the reversed state of the route by the tetragonal structure relaxed to a structure nearer to the monoclinic phase.", "r²SCAN+rVV10": 40.2, "PBEsol": 41.5, "LDA": 45.1}, {"member": "Be", "note": "No value, as the reversed state relaxed to a structure nearer to the monoclinic phase."}, {"member": "Zn", "r²SCAN+rVV10": 42.1, "r²SCAN": 39.4, "PBEsol": 42.9, "LDA": 46.2}], "agreement": {"margin": 0.3, "all methods": {"on_each_member's_sign": {"agree": 5, "disagree": 0}, "on_each_pair's_order": {"agree": 9, "disagree": 0, "too_close_to_tell": 1}}, "PBEsol against r²SCAN+rVV10": {"on_each_member's_sign": {"agree": 5, "disagree": 0}, "on_each_pair's_order": {"agree": 9, "disagree": 0, "too_close_to_tell": 1}, "mean_difference": 0.98, "mean_absolute_difference_as_percent_of_the_mean_size": 2.4, "mean_absolute_difference_in_changes_between_members_as_percent_of_their_mean_size": 20.8}, "LDA against r²SCAN+rVV10": {"on_each_member's_sign": {"agree": 5, "disagree": 0}, "on_each_pair's_order": {"agree": 9, "disagree": 0, "too_close_to_tell": 1}, "mean_difference": 4.32, "mean_absolute_difference_as_percent_of_the_mean_size": 10.4, "mean_absolute_difference_in_changes_between_members_as_percent_of_their_mean_size": 34.0}, "r²SCAN against r²SCAN+rVV10": {"on_each_member's_sign": {"agree": 4, "disagree": 0}, "on_each_pair's_order": {"agree": 5, "disagree": 0, "too_close_to_tell": 1}, "mean_difference": -2.7, "mean_absolute_difference_as_percent_of_the_mean_size": 6.4, "mean_absolute_difference_in_changes_between_members_as_percent_of_their_mean_size": 34.3}}}, {"quantity": "the polarisation that reverses across the cation planes, in μC/cm²", "methods_and_checks": ["DFT, from structures that the learned potential PET-MAD proposed. Each semilocal functional has its own relaxations, and any other method is a single point on those of r²SCAN+rVV10. A film is a bulk cell, strained from its own composition's stress-free polar phase. The nearest checks against measurements follow, for r²SCAN+rVV10. The polarisation by the tetragonal route, against spontaneous ones inferred from Y-doped HfO2 films: 12% off on 3 values (mark 20%). This met our marks. That polarisation, against √3 times the remanent one of (111) HfO2 films with Ce, Y or Zr: 2.1 times as large on 5 values (mark 20%); the changes are 46% off; 2 of 2 go the right way. This missed our marks. A remanent value counts only the part of a film that is polar and switches."], "members": [{"member": "Sr", "r²SCAN+rVV10": 68.2, "r²SCAN": 70.4, "PBEsol": 67.9, "LDA": 66.2}, {"member": "Mg", "r²SCAN+rVV10": 69.3, "r²SCAN": 71.4, "PBEsol": 68.7, "LDA": 67.3}, {"member": "Ca", "r²SCAN+rVV10": 68.6, "r²SCAN": 70.6, "PBEsol": 68.1, "LDA": 66.7}, {"member": "Ba", "r²SCAN+rVV10": 67.7, "r²SCAN": 70.1, "PBEsol": 67.4, "LDA": 65.5}, {"member": "Be", "r²SCAN+rVV10": 73.6, "r²SCAN": 75.5, "PBEsol": 73.2, "LDA": 71.8}, {"member": "Zn", "r²SCAN+rVV10": 69.7, "r²SCAN": 71.7, "PBEsol": 69.2, "LDA": 67.8}], "agreement": {"margin": 0.3, "all methods": {"on_each_member's_sign": {"agree": 6, "disagree": 0}, "on_each_pair's_order": {"agree": 12, "disagree": 0, "too_close_to_tell": 3}}, "r²SCAN against r²SCAN+rVV10": {"on_each_member's_sign": {"agree": 6, "disagree": 0}, "on_each_pair's_order": {"agree": 12, "disagree": 0, "too_close_to_tell": 3}, "mean_difference": 2.1, "mean_absolute_difference_as_percent_of_the_mean_size": 3.0, "mean_absolute_difference_in_changes_between_members_as_percent_of_their_mean_size": 9.2}, "PBEsol against r²SCAN+rVV10": {"on_each_member's_sign": {"agree": 6, "disagree": 0}, "on_each_pair's_order": {"agree": 14, "disagree": 0, "too_close_to_tell": 1}, "mean_difference": -0.433, "mean_absolute_difference_as_percent_of_the_mean_size": 0.6, "mean_absolute_difference_in_changes_between_members_as_percent_of_their_mean_size": 6.3}, "LDA against r²SCAN+rVV10": {"on_each_member's_sign": {"agree": 6, "disagree": 0}, "on_each_pair's_order": {"agree": 15, "disagree": 0}, "mean_difference": -1.97, "mean_absolute_difference_as_percent_of_the_mean_size": 2.8, "mean_absolute_difference_in_changes_between_members_as_percent_of_their_mean_size": 6.9}}}]}